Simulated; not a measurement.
{"formula": "MgIn14Bi", "space_group": "Amm2", "property": "Bader charges", "method": {"name": "r²SCAN, with Bader's analysis of the density", "program": "our DFT code", "known_error": "In our tests on over 100 crystals, our DFT code's and VASP's mean charges of an element differed by 0.01 e in the median, and by about 0.3 e at most, in perchlorates, where our DFT code's match a calculation with all the electrons."}, "notes": ["Sites are numbered by element in the order of the structure's list, and are given only where an element's atoms differ by 0.05 e or more.", "A Bader charge is not an oxidation state: in a salt it's usually smaller, and in an alloy it also counts how the atoms share the space.", "Our own script averages the atoms' charges, and gives any maximum of the density on a bond between two like atoms of a non-metal or metalloid to those atoms.", "Electrons between the atoms, as in an electride, count as an atom's unless the density has a maximum there.", "The values leave out spin–orbit coupling."], "caution": "The crystal's structure or ground state is in some doubt; see the notes after the results.", "values": {"mean_charges_e": {"Mg": 1.4, "In": -0.05, "Bi": -0.63}, "charges_of_unlike_sites_e": {"In1": -0.03, "In2": 0.02, "In3": -0.14, "In4": 0.04, "In5": -0.12, "In6": -0.01, "In7": -0.07}, "mean_basin_volumes_Å3": {"Mg": 9.3, "In": 27.1, "Bi": 35.5}}, "structure": {"cell": {"a": 10.904, "b": 6.392, "c": 12.156}, "sites": [["Mg", "2a", 0, 0, 0], ["In", "2b", 0.5, 0, 0.1721], ["In", "2b", 0.5, 0, 0.7018], ["In", "4c", 0.2415, 0, 0.8451], ["In", "4c", 0.267, 0, 0.3328], ["In", "4d", 0, 0.2557, 0.2337], ["In", "4e", 0.5, 0.2516, 0.9419], ["In", "8f", 0.2461, 0.2528, 0.09], ["Bi", "2a", 0, 0, 0.4593]], "relaxed_in": "r²SCAN", "starting_structure": "a calculated one from the Alexandria database"}, "ground_state": {"method": "r²SCAN", "program": "our DFT code", "energy_above_hull_meV_per_atom": 53, "magnetic_order": "none"}, "notes_on_the_results": {"notes": ["The remaining notes are on the crystal's structure and ground state.", "The crystal's relaxation moved far from the starting structure."]}, "run_times": {"this_property": ["Our DFT code, r²SCAN single point with Bader charges (16 atoms, 540 k-points): 55 s on 16 vCPUs (AMD EPYC)."]}}